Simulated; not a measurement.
{"title": "GeF₂ leaving (*Ge)₂(*SiF)GeF, with its neighbour's F, on Si₀.₅Ge₀.₅(100)-(2×1), with one F on each dimer atom", "sort": "elimination of a divalent product", "process": "chemical etching, by neutral molecules or atoms in a vacuum, with no ions, light or solvent", "equation": "(*Ge)₂(*SiF)GeF → the surface without it + GeF₂(g)", "notation": "A star marks an atom that is bound to the rest of the solid, a dot a dangling bond, and (g) one molecule or atom in the gas.", "surface": "Si₀.₅Ge₀.₅(100)-(2×1), with one F on each dimer atom. It was made from the H-ended face, with F in place of each H.", "series": [{"series": "A surface atom takes its neighbour's end group and leaves with two (the atom's end groups: F; the atom's bonds to the solid: 3; the group that moves: F)", "what_changes": "the surface and its site", "here": "Si₀.₅Ge₀.₅(100)-(2×1), with one F on each dimer atom; site 1; (*Ge)₂(*SiF)GeF"}, {"series": "A surface atom takes its neighbour's end group and leaves with two (the surface: Si₀.₅Ge₀.₅(100)-(2×1), with one X on each dimer atom; the site: atom 52, (*Ge)₂(*SiX)GeX; the atom's end groups: X; the atom's bonds to the solid: 3; the group that moves: X)", "what_changes": "the halogen X", "here": "F"}], "method": {"slab": "The slab was cut from the bulk crystal, with 7 atomic layers and an H-capped back. The lowest 2 layers and their H are held. For this record DFT relaxed all but the 32 held atoms of the slab's 80 (Ge₂₈Si₂₈H₁₆F₈), in a periodic cell of 11.07 by 11.07 Å at 90° (1.22 nm²) that is 25 Å high.", "dft": "Plane-wave PAW DFT, with a cutoff of 570 eV (around which the plane waves fade out), a 2×2 mesh of k-points shifted from Γ by 0.5 and 0.5 of a step, Gaussian smearing of 0.01 eV and a dipole correction. Each gas is one molecule in a box, at the same cutoff. Structures were converged on r²SCAN+rVV10's own forces, to 0.03 eV/Å unless a doubt says otherwise, by our optimiser, in which a learned potential only chooses the next point. Each energy is then a single point with a search for lower electronic states, magnetic ones included. The values in HSE06-D3(BJ), rev-vdW-DF2 and RPBE are such single points on r²SCAN+rVV10's structures, and not those methods' own minima or saddles. RPBE has no dispersion term, so can put a state that dispersion binds, as it does a large adsorbed molecule, far too high.", "search": "Paths were searched with the potential PET-MAD (PET-MAD-S 1.6, learned from r²SCAN without spin), with D3(BJ) added. From 3 choices of reacting atoms it relaxed 97 poses with the bonds half made, tried to climb from 16 of them to saddles, and drove the bonds from 10 other starts, and found 16 paths, repeats included. The choices were of these sorts: directly; with the two other neighbours drawn together; with the giver drawn towards the vacancy. 3 of the lowest paths were then tried in DFT. The record gives the lowest, preferring those without side reactions. Each saddle has a negative curvature in DFT, and was followed down on both sides. A lower path, or another reaction altogether, may exist. Beside those counts, a second search from 36 new starts, with another learned potential, offered DFT no further path. The lowest product was also sought by a second search, from new starts.", "zero_point_terms": "They are harmonic, from the vibrations of 14 atoms at and around the reacting bonds, with all the others held."}, "known_errors": ["Against seven measured activation energies of eliminations from silanes, halodisilanes and germanes in the gas, r²SCAN+rVV10 with zero-point terms was off by 0.18 eV on average (8%), and missed our mark on the changes between like reactions (0.28 eV off, or about 100% of their mean size). On those molecules ωB97M-V (7%) and CCSD(T) (5%) met our marks. Taking SiF₂, SiCl₂, GeCl₂ or GeBr₂ out of a whole dimer on a perfect (100) terrace needed about twice the energy that their measured desorption temperatures imply (2.1 eV or 93% more, for an assumed prefactor of 10¹⁴ per second), which missed our mark, so a real face probably loses them by another route.", "In a random 44 steps with a whole barrier, a harder search from another seed moved that by a mean 0.04 eV (3%), and lowered no highest saddle by over 0.05 eV, but in two it found only a barrier 0.3 or 0.5 eV (5 or 48%) higher. Of eight with a partial or stray path, it lowered one by 1.05 eV (75% of those barriers' mean). Of 11 with no barrier, it gave a saddle in one. ", "Energies are electronic ones, extrapolated to no smearing, with no zero-point, thermal or entropy terms and no spin–orbit coupling. They hold for this slab and coverage, and the slab's size wasn't varied for this case."], "doubts": ["This takes an atom from a perfect terrace, and leaves its neighbour stranded beside the vacancy. On a real face that neighbour can move away, and atoms at steps and defects can leave first, which weren't calculated.", "The alloy is one random arrangement, with each layer half Ge and every dimer Si–Ge, whereas Ge gathers at a real face."], "reacting_bonds": {"mechanism_searched": "The reacting Ge atom takes F from a neighbour to which it's bonded, and parts from all three of its neighbours.", "site_and_mechanism": "with the giver drawn towards the vacancy", "bonds_to_form": ["Ge52–F73"], "bonds_to_break": ["Si49–F73", "Ge52–Ge44", "Ge52–Ge45", "Ge52–Si49"], "pairs_that_the_search_drew_together": ["Si49–Ge44", "Si49–Ge45"]}, "outcome": "Three saddles were found on the path. The step's largest rise is from the surface before the step to the products apart.", "values": [{"quantity": "barrier", "definition": "The energy of saddle 2 less that of the surface before the step. It's the path's largest rise from a minimum to a later saddle.", "eV": {"r²SCAN+rVV10": 4.01, "HSE06-D3(BJ)": 4.15, "rev-vdW-DF2": 3.48, "RPBE": 3.77}, "agreement": "The slab's 3 methods with dispersion span 0.67 eV, or 17% of r²SCAN+rVV10's value.", "zero_point_term_to_add_eV": {"r²SCAN+rVV10": -0.08}}, {"quantity": "reverse barrier", "definition": "The energy of saddle 2 less that of intermediate 2. It's the largest such rise on the way back from the path's end. Each method takes its own largest such value, among the sound states that it calculated, so in RPBE it's from the path's end to saddle 2.", "eV": {"r²SCAN+rVV10": 0.77, "HSE06-D3(BJ)": 0.84}, "zero_point_term_to_add_eV": {"r²SCAN+rVV10": -0.01}}, {"quantity": "largest rise", "definition": "Each method's own largest rise from one state to a later one, between the reactants and the products, among the states that it calculated. In r²SCAN+rVV10 it's from the surface before the step to the products apart.", "eV": {"r²SCAN+rVV10": 4.56, "HSE06-D3(BJ)": 4.62, "rev-vdW-DF2": 3.57, "RPBE": 3.77}, "agreement": "The slab's 3 methods with dispersion span 1.05 eV, or 23% of r²SCAN+rVV10's value.", "zero_point_term_to_add_eV": {"r²SCAN+rVV10": -0.12}}, {"quantity": "reaction energy", "definition": "The energy of the products apart less that of the surface before the step. It's negative where the step releases energy. The surface after is the lowest of 3 relaxed forms.", "eV": {"r²SCAN+rVV10": 4.56, "HSE06-D3(BJ)": 4.62, "rev-vdW-DF2": 3.57, "RPBE": 3.05}, "agreement": "The slab's 3 methods with dispersion agree on the sign, and span 1.05 eV, or 23% of r²SCAN+rVV10's value. RPBE, without dispersion, has the same sign as r²SCAN+rVV10.", "zero_point_term_to_add_eV": {"r²SCAN+rVV10": -0.12}}, {"quantity": "reaction energy before anything leaves", "definition": "The energy of the path's end less that of the surface before the step.", "eV": {"r²SCAN+rVV10": 3.72, "HSE06-D3(BJ)": 3.79, "rev-vdW-DF2": 2.85, "RPBE": 3.01}, "agreement": "The slab's 3 methods with dispersion agree on the sign, and span 0.94 eV, or 25% of r²SCAN+rVV10's value. RPBE, without dispersion, has the same sign as r²SCAN+rVV10.", "zero_point_term_to_add_eV": {"r²SCAN+rVV10": -0.09}}, {"quantity": "desorption energy of what leaves", "definition": "The energy of the products apart less that of the path's end. It includes the surface's relaxation afterwards, and no barrier to it was searched for.", "eV": {"r²SCAN+rVV10": 0.85, "HSE06-D3(BJ)": 0.83, "rev-vdW-DF2": 0.72, "RPBE": 0.04}, "agreement": "The slab's 3 methods with dispersion agree on the sign, and span 0.13 eV, or 15% of r²SCAN+rVV10's value. RPBE, without dispersion, has the same sign as r²SCAN+rVV10.", "zero_point_term_to_add_eV": {"r²SCAN+rVV10": -0.02}}], "rate_constants": {"about": "log₁₀ of rates in s⁻¹ over one saddle at one site, by harmonic transition-state theory. Each takes its method's energies, and r²SCAN+rVV10's quantum vibrations of the atoms that the zero-point terms cover, with those under 50 cm⁻¹ raised to that. The spread is that of the methods with dispersion. It isn't the whole error, since tunnelling, other paths, anharmonic motion and the other atoms' entropy are left out. None is given where a barrier is too low for the theory, or from a molecule that the method binds by under 3kT. They haven't been checked against measurements, and aren't rates of growth or etching.", "tables": [{"of": "From the surface before the step over saddle 2. The products lie above this saddle, so the whole step can be far slower.", "rates": [{"celsius": 25, "log10_per_second": {"r²SCAN+rVV10": -52.6, "HSE06-D3(BJ)": -55.0, "rev-vdW-DF2": -43.7, "RPBE": -48.6}, "spread_in_decades": 11.3}, {"celsius": 250, "log10_per_second": {"r²SCAN+rVV10": -23.7, "HSE06-D3(BJ)": -25.1, "rev-vdW-DF2": -18.6, "RPBE": -21.4}, "spread_in_decades": 6.5}, {"celsius": 600, "log10_per_second": {"r²SCAN+rVV10": -8.3, "HSE06-D3(BJ)": -9.1, "rev-vdW-DF2": -5.3, "RPBE": -7.0}, "spread_in_decades": 3.8}]}, {"of": "Backwards from intermediate 2 over saddle 2.", "rates": [{"celsius": 25, "log10_per_second": {"r²SCAN+rVV10": 0.2, "HSE06-D3(BJ)": -1.0, "rev-vdW-DF2": 0.3, "RPBE": null}, "spread_in_decades": 1.3}, {"celsius": 250, "log10_per_second": {"r²SCAN+rVV10": 5.8, "HSE06-D3(BJ)": 5.1, "rev-vdW-DF2": 5.9, "RPBE": null}, "spread_in_decades": 0.8}, {"celsius": 600, "log10_per_second": {"r²SCAN+rVV10": 8.8, "HSE06-D3(BJ)": 8.3, "rev-vdW-DF2": 8.8, "RPBE": null}, "spread_in_decades": 0.5}]}]}, "notes": ["A separate search over sites and conformers found no product of this equation alone that lies more than 0.05 eV below this path's.", "HSE06-D3(BJ)'s values are less sure, since the program warned of saddle 1 (dispersion reference change).", "rev-vdW-DF2's values are less sure, since the program warned of saddle 2 (changed order)."], "states": {"about": "All of these are r²SCAN+rVV10's, unless a key names another method. An atom's number is its place in the cell, and a bonded neighbour is any atom within about 1.3 times the sum of the covalent radii, which at a saddle can be a mere contact. Energies count from the surface before the step, with any arriving gas far away. An imaginary wavenumber is from DFT's curvature along a direction that the optimiser's model gave, so its size is a lower limit. Bader's charges are left out where their basins were doubtful, and on a slab with covalent bonds between like atoms, where their signs can mislead. Löwdin's are on another scale, and are too positive by the electrons that their orbitals miss, as their mean shows. Atoms' moments are Hirshfeld's. A slab's gap and edges are those of the whole thin slab at its k-points, surface states and underside included, so they aren't the material's own. Those points omit Γ, so they can overstate even the slab's gap, and serve only to compare states. Where a molecule has no bound empty level, its LUMO is a state of its box. The dipole is the whole cell's, and is positive where its positive end is on top.", "in_order": [{"state": "the surface before the step", "is": "a minimum", "energy_eV": 0.0, "lengths_Å": {"Ge52–F73": 3.38, "Si49–F73": 1.59, "Ge52–Ge44": 2.44, "Ge52–Ge45": 2.45, "Ge52–Si49": 2.47, "Si49–Ge44": 3.97, "Si49–Ge45": 3.94}, "bonded_neighbours_Å": {"Ge44": "Si51 2.38, Ge52 2.44, Ge39 2.45, Ge36 2.45", "Ge45": "Si53 2.39, Si37 2.41, Si40 2.43, Ge52 2.45", "Si49": "F73 1.59, Si42 2.36, Ge41 2.39, Ge52 2.47", "Ge52": "F76 1.74, Ge44 2.44, Ge45 2.45, Si49 2.47", "F73": "Si49 1.59"}, "loewdin_charges_e": {"Ge44": -0.07, "Ge45": -0.13, "Ge52": 0.58, "F73": -0.44, "mean of all atoms": 0.04}, "gap_eV": {"r²SCAN+rVV10": 1.4, "HSE06-D3(BJ)": 1.82}, "band_edges_from_the_vacuum_eV": {"r²SCAN+rVV10": {"highest_filled": -7.02, "lowest_empty": -5.61}, "HSE06-D3(BJ)": {"highest_filled": -7.36, "lowest_empty": -5.54}}, "dipole_e_Å": -1.38}, {"state": "the path's start", "is": "a minimum", "energy_eV": 0.0, "lengths_Å": {"Ge52–F73": 3.37, "Si49–F73": 1.59, "Ge52–Ge44": 2.44, "Ge52–Ge45": 2.45, "Ge52–Si49": 2.47, "Si49–Ge44": 3.97, "Si49–Ge45": 3.94}}, {"state": "saddle 1", "is": "a saddle", "energy_eV": 2.62, "lengths_Å": {"Ge52–F73": 1.85, "Si49–F73": 2.34, "Ge52–Ge44": 2.43, "Ge52–Ge45": 2.43, "Ge52–Si49": 2.57, "Si49–Ge44": 3.56, "Si49–Ge45": 3.56}, "angles_deg": {"Si49–F73–Ge52": 75, "Ge44–Ge52–F73": 123, "Ge45–Ge52–F73": 115, "Si49–Ge52–F73": 61}, "imaginary_wavenumber_per_cm": 154, "bonded_neighbours_Å": {"Ge44": "Si51 2.37, Ge52 2.43, Ge39 2.44, Ge36 2.45", "Ge45": "Si53 2.38, Si40 2.41, Si37 2.41, Ge52 2.43", "Si49": "Si42 2.32, Ge41 2.35, Ge52 2.57", "Ge52": "F76 1.76, F73 1.85, Ge45 2.43, Ge44 2.43, Si49 2.57", "F73": "Ge52 1.85"}, "loewdin_charges_e": {"Ge44": -0.09, "Ge45": -0.14, "Si49": 0.31, "Ge52": 0.92, "F73": -0.46, "mean of all atoms": 0.04}, "gap_eV": {"r²SCAN+rVV10": 1.17, "HSE06-D3(BJ)": 1.58}, "dipole_e_Å": -1.37}, {"state": "intermediate 1", "is": "a minimum", "energy_eV": 2.21, "lengths_Å": {"Ge52–F73": 1.72, "Si49–F73": 3.31, "Ge52–Ge44": 2.42, "Ge52–Ge45": 2.43, "Ge52–Si49": 3.06, "Si49–Ge44": 3.69, "Si49–Ge45": 3.67}}, {"state": "saddle 2", "is": "a saddle", "energy_eV": 4.01, "lengths_Å": {"Ge52–F73": 1.75, "Si49–F73": 5.14, "Ge52–Ge44": 2.59, "Ge52–Ge45": 3.3, "Ge52–Si49": 3.68, "Si49–Ge44": 3.8, "Si49–Ge45": 3.6}, "angles_deg": {"Si49–F73–Ge52": 28, "Ge44–Ge52–F73": 97, "Ge45–Ge52–F73": 158, "Si49–Ge52–F73": 140}, "imaginary_wavenumber_per_cm": 99, "bonded_neighbours_Å": {"Ge44": "Si51 2.39, Ge36 2.44, Ge39 2.44, Ge52 2.59", "Ge45": "Si53 2.38, Si37 2.39, Si40 2.43", "Si49": "Si42 2.34, Ge41 2.39", "Ge52": "F73 1.75, F76 1.81, Ge44 2.59", "F73": "Ge52 1.75"}, "loewdin_charges_e": {"Ge44": -0.07, "Ge45": -0.08, "Si49": 0.15, "Ge52": 0.92, "F73": -0.46, "mean of all atoms": 0.04}, "moments_muB": {"cell": 0.0, "Ge45": 0.37, "Ge52": -0.29, "Ge44": -0.21}, "gap_eV": {"r²SCAN+rVV10": 0.37, "HSE06-D3(BJ)": 0.66}, "dipole_e_Å": -1.19}, {"state": "intermediate 2", "is": "a minimum", "energy_eV": 3.24, "lengths_Å": {"Ge52–F73": 1.8, "Si49–F73": 5.08, "Ge52–Ge44": 2.57, "Ge52–Ge45": 3.8, "Ge52–Si49": 3.43, "Si49–Ge44": 3.57, "Si49–Ge45": 3.87}, "bonded_neighbours_Å": {"Ge44": "Si51 2.38, Ge36 2.42, Ge39 2.45, Ge52 2.57", "Ge45": "F76 1.88, Si53 2.39, Si40 2.41, Si37 2.42", "Si49": "Si42 2.35, Ge41 2.39", "Ge52": "F73 1.80, F76 2.04, Ge44 2.57", "F73": "Ge52 1.80"}, "loewdin_charges_e": {"Ge44": -0.14, "Ge45": 0.36, "Si49": 0.15, "Ge52": 0.73, "F73": -0.49, "mean of all atoms": 0.04}, "gap_eV": {"r²SCAN+rVV10": 0.89, "HSE06-D3(BJ)": 1.3}, "dipole_e_Å": -1.08, "other_bonds_since_the_reactants": "Ge45–F76 formed"}, {"state": "saddle 3", "is": "a saddle", "energy_eV": 3.89, "lengths_Å": {"Ge52–F73": 1.77, "Si49–F73": 5.57, "Ge52–Ge44": 3.57, "Ge52–Ge45": 4.07, "Ge52–Si49": 4.76, "Si49–Ge44": 3.6, "Si49–Ge45": 3.6}, "angles_deg": {"Si49–F73–Ge52": 54, "Ge44–Ge52–F73": 62, "Ge45–Ge52–F73": 99, "Si49–Ge52–F73": 108}, "imaginary_wavenumber_per_cm": 60, "bonded_neighbours_Å": {"Ge44": "Ge36 2.44, Ge39 2.47, Si51 2.49", "Ge45": "Si37 2.41, Si40 2.45, Si53 2.47", "Si49": "Si42 2.37, Ge41 2.40", "Ge52": "F73 1.77, F76 1.77", "F73": "Ge52 1.77"}, "loewdin_charges_e": {"Ge44": -0.07, "Ge45": -0.01, "Si49": 0.13, "Ge52": 1.07, "F73": -0.47, "mean of all atoms": 0.04}, "gap_eV": {"r²SCAN+rVV10": 0.48, "HSE06-D3(BJ)": 0.8}, "dipole_e_Å": -0.75}, {"state": "the path's end", "is": "a minimum", "energy_eV": 3.72, "lengths_Å": {"Ge52–F73": 1.78, "Si49–F73": 5.06, "Ge52–Ge44": 4.4, "Ge52–Ge45": 4.27, "Ge52–Si49": 5.52, "Si49–Ge44": 3.59, "Si49–Ge45": 3.55}, "bonded_neighbours_Å": {"Ge44": "Ge36 2.45, Ge39 2.46, Si51 2.50", "Ge45": "Si37 2.43, Si40 2.45, Si53 2.48", "Si49": "Si42 2.37, Ge41 2.39", "Ge52": "F76 1.78, F73 1.78, F79 2.30", "F73": "Ge52 1.78"}, "loewdin_charges_e": {"Ge44": 0.03, "Ge45": -0.04, "Si49": 0.14, "Ge52": 1.07, "F73": -0.49, "mean of all atoms": 0.04}, "gap_eV": {"r²SCAN+rVV10": 0.57, "HSE06-D3(BJ)": 0.9}, "dipole_e_Å": -0.71, "other_bonds_since_the_reactants": "Ge52–F79 formed"}, {"state": "the surface after the step", "is": "a minimum", "lengths_Å": {"Si49–Ge44": 3.6, "Si49–Ge45": 3.56}, "bonded_neighbours_Å": {"Ge44": "Ge36 2.45, Ge39 2.47, Si51 2.50", "Ge45": "Si37 2.43, Si40 2.46, Si53 2.49", "Si49": "Si42 2.36, Ge41 2.39"}, "loewdin_charges_e": {"Ge44": -0.01, "Ge45": -0.08, "Si49": 0.17, "mean of all atoms": 0.04}, "gap_eV": {"r²SCAN+rVV10": 0.52, "HSE06-D3(BJ)": 0.84}, "band_edges_from_the_vacuum_eV": {"r²SCAN+rVV10": {"highest_filled": -6.63, "lowest_empty": -6.11}, "HSE06-D3(BJ)": {"highest_filled": -6.89, "lowest_empty": -6.05}}, "dipole_e_Å": -1.12}, {"state": "the leaving gas", "is": "a molecule of GeF₂", "lengths_Å": {"Ge52–F73": 1.74}, "bonded_neighbours_Å": {"Ge52": "F73 1.74, F76 1.74", "F73": "Ge52 1.74"}, "loewdin_charges_e": {"Ge52": 1.08, "F73": -0.47, "mean of all atoms": 0.05}, "homo_lumo_gap_eV": {"r²SCAN+rVV10": 4.84, "HSE06-D3(BJ)": 5.73}}]}, "structures": {"about": "Positions in Å of the reacting groups and the atoms that hold them, with the vacuum along +z. The minima and saddles are r²SCAN+rVV10's. The slab is periodic in its plane, so two bonded atoms may be printed a cell apart.", "the path's start": "Ge36 5.54 2.78 12.40; Si37 8.28 5.54 12.38; Ge39 8.34 0.00 12.61; Si40 11.10 2.77 12.55; Ge41 4.21 4.11 13.96; Si42 6.96 6.85 13.84; Ge44 6.84 1.40 13.95; Ge45 9.67 4.22 13.86; Si49 6.05 5.11 15.12; Si51 5.01 0.43 15.13; Ge52 7.77 3.33 15.11; Si53 10.54 6.03 15.15; F73 5.70 5.54 16.62; F76 8.23 2.96 16.75; F79 11.20 -0.02 16.58", "saddle 1": "Ge36 5.54 2.78 12.44; Si37 8.28 5.54 12.41; Ge39 8.33 -0.03 12.60; Si40 11.13 2.77 12.53; Ge41 4.12 4.13 14.01; Si42 6.95 6.91 13.85; Ge44 6.83 1.35 13.95; Ge45 9.72 4.23 13.83; Si49 6.29 4.81 14.61; Si51 5.01 0.40 15.14; Ge52 8.08 3.05 15.18; Si53 10.56 6.02 15.15; F73 7.33 4.05 16.55; F76 9.06 2.09 16.28; F79 11.24 -0.06 16.61", "saddle 2": "Ge36 5.61 2.82 12.47; Si37 8.26 5.54 12.40; Ge39 8.36 -0.06 12.60; Si40 11.10 2.76 12.56; Ge41 4.23 4.20 14.03; Si42 6.89 6.86 13.84; Ge44 6.82 1.29 13.94; Ge45 9.64 4.22 13.84; Si49 6.30 4.91 15.00; Si51 4.95 0.39 15.12; Ge52 8.35 2.00 15.91; Si53 10.49 6.01 15.16; F73 8.22 0.50 16.81; F76 9.93 1.53 15.16; F79 11.37 -0.15 16.66", "saddle 3": "Ge36 5.59 2.83 12.41; Si37 8.22 5.50 12.39; Ge39 8.37 0.01 12.64; Si40 11.08 2.71 12.57; Ge41 4.26 4.23 13.98; Si42 6.87 6.82 13.85; Ge44 7.14 1.70 13.93; Ge45 9.42 3.99 13.83; Si49 6.21 4.96 15.15; Si51 5.21 0.62 15.08; Ge52 8.91 1.50 17.02; Si53 10.38 5.86 15.12; F73 8.58 0.01 16.14; F76 10.17 2.07 15.89; F79 11.35 -0.22 16.67", "the path's end": "Ge36 5.60 2.83 12.42; Si37 8.23 5.48 12.40; Ge39 8.38 0.01 12.62; Si40 11.07 2.73 12.57; Ge41 4.25 4.23 13.98; Si42 6.86 6.81 13.84; Ge44 7.15 1.70 13.94; Ge45 9.37 3.93 13.87; Si49 6.21 4.95 15.15; Si51 5.22 0.62 15.10; Ge52 9.93 1.50 17.35; Si53 10.36 5.83 15.13; F73 8.81 0.74 16.19; F76 10.73 2.46 16.08; F79 11.35 -0.15 16.62"}, "run_times": ["r²SCAN+rVV10 relaxation, with the learned potential PET-MAD choosing the steps, 7 runs (77 to 80 atoms): 42 to 173 s each on 16 vCPUs (AMD EPYC, Intel Xeon).", "r²SCAN+rVV10 single point, with a search for lower electronic states, 15 runs (77 to 80 atoms): 64 to 580 s each on 16 vCPUs (AMD EPYC, Intel Xeon).", "search for the step's paths with the learned potential PET-MAD and D3(BJ) (80 atoms): 2,256 s on 16 vCPUs (AMD EPYC).", "starts for a second search with the learned potential PET-MAD and D3(BJ) (80 atoms): 257 s on 8 vCPUs (AMD EPYC).", "searches for saddles and their ends with a learned potential, and not DFT (80 atoms): 53 s on one shared H100.", "r²SCAN+rVV10 search for saddles and their ends in the DFT code, with the learned potential PET-MAD choosing the steps (80 atoms): 6,403 s on 16 vCPUs (AMD EPYC).", "search for the lowest product with the learned potential PET-MAD and D3(BJ) (80 atoms): 158 s on 16 vCPUs (AMD EPYC).", "first guesses at the step's saddles with the learned potential PET-MAD and D3(BJ) (80 atoms): 270 s on 16 vCPUs (AMD EPYC).", "relaxations with a learned potential, and not DFT (77 atoms): 5 s on one shared H100.", "checks of the proposed structures with the learned potential PET-MAD and D3(BJ) (80 atoms): 21 s on 8 vCPUs (AMD EPYC).", "r²SCAN+rVV10 relaxation of a molecule in the DFT code, with the learned potential PET-MAD choosing the steps (3 atoms): 36 s on 8 vCPUs (AMD EPYC).", "r²SCAN+rVV10 single point of a molecule in the DFT code, with a search for lower electronic states (3 atoms): 22 s on 8 vCPUs (AMD EPYC).", "rev-vdW-DF2 single point of a molecule in the DFT code, with a search for lower electronic states (3 atoms): 22 s on 8 vCPUs (AMD EPYC).", "RPBE single point of a molecule in the DFT code, with a search for lower electronic states (3 atoms): 9 s on 8 vCPUs (AMD EPYC).", "HSE06-D3(BJ) single point of a molecule in the DFT code, with a search for lower electronic states (3 atoms): 19 s on 8 vCPUs (AMD EPYC).", "rev-vdW-DF2 single point, with a search for lower electronic states, 2 runs (80 atoms): 61 to 88 s each on 16 vCPUs (AMD EPYC).", "RPBE single point, with a search for lower electronic states, 2 runs (80 atoms): 67 to 100 s each on 16 vCPUs (AMD EPYC, Intel Xeon).", "HSE06-D3(BJ) single point, with a search for lower electronic states, 2 runs (80 atoms): 22 to 24 s each on one H200.", "rev-vdW-DF2 single points on 5 structures in the DFT code, with a search for lower electronic states (80 atoms): 778 s on 16 vCPUs (Intel Xeon).", "RPBE single points on 5 structures in the DFT code, with a search for lower electronic states (80 atoms): 387 s on 16 vCPUs (AMD EPYC).", "HSE06-D3(BJ) single points on 5 structures in the DFT code, with a search for lower electronic states (80 atoms): 145 s on one H200.", "r²SCAN+rVV10 force constants by finite differences in the DFT code, 7 runs (77 to 80 atoms): 779 to 3,474 s each on 16 vCPUs (AMD EPYC, Intel Xeon).", "r²SCAN+rVV10 force constants by finite differences in the DFT code (3 atoms): 51 s on 8 vCPUs (AMD EPYC)."]}